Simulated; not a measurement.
{"formula": "MnHfF6", "space_group": "R-3", "property": "magnetic ground state among collinear orders", "method": {"name": "r²SCAN+U (U = 1.7 eV on Mn)", "program": "dft", "known_error": "On oxides and halides with a U in our tests, it told rightly whether a magnet has a net moment or is an antiferromagnet in 158 of 184, missed measured ordered moments by 0.3 μB on average, and gave an order to 10 of 11 that really have none. Its competing phases and elements may have used one too. Put on one zero, their energies agreed within 0.13 meV per atom in nine of ten, but about one magnetic run in fifty ended in another state."}, "notes": ["The moments are spins alone, and a site's is that within a sphere whose radius is about 0.4 of its atom's shortest bond.", "The values with spin–orbit coupling rest on a further run, with no atom moved and the spins started along c. All the others leave it out.", "In our tests on five chlorides and bromides, the gap in r²SCAN with a U was up to 1.5 eV too narrow. We have tested no fluoride, whose gap may be several eV too narrow."], "caution": "Some of these results are doubtful; see the notes after them.", "values": {"magnetic_order": "antiferromagnetic", "kind_of_order_is_decided_in_this_method": true, "net_moment_μB_per_formula_unit": 0.0, "site_moments_μB": {"Mn": [4.28, -4.28]}, "with_spin_orbit": {"sizes_of_spin_moments_μB": {"Mn": 4.28}}, "without_it_on_the_same_k_points": {"sizes_of_spin_moments_μB": {"Mn": 4.28}}, "list_of_orders": [{"order": "the ground state's order (spins opposed in none of the Mn–Mn pairs at 5.60 Å and all at 5.76 Å)", "energy_meV_per_magnetic_atom": -0.7}, {"order": "spins opposed in 2/3 of the Mn–Mn pairs at 5.60 Å and 1/3 at 5.76 Å", "energy_meV_per_magnetic_atom": -0.6}, {"order": "spins opposed in 2/3 of the Mn–Mn pairs at 5.60 Å and 2/3 at 5.76 Å", "energy_meV_per_magnetic_atom": -0.1}, {"order": "parallel spins", "energy_meV_per_magnetic_atom": 0}]}, "structure": {"cell": {"a": 5.602, "c": 14.299}, "sites": [["Mn", "3a", 0, 0, 0], ["Hf", "3b", 0, 0, 0.5], ["F", "18f", 0.0091, 0.4255, 0.2476]], "relaxed_in": "r²SCAN+U (U = 1.7 eV on Mn)", "starting_structure": "a guess, made by putting other elements into a structure that a learned potential had relaxed, and scaling its cell"}, "ground_state": {"method": "r²SCAN+U", "program": "dft", "energy_above_hull_meV_per_atom": 0}, "notes_on_the_results": {"notes": ["By their coarse meshes of k-points, the list's energies can be several meV off.", "The lowest orders that were compared lie within 1 meV per magnetic atom of each other, so in this method the crystal would order only below about 10 K, if at all, unless other pairs of spins couple more strongly.", "Spins are parallel out to 5.60 Å, and opposed in all of the Mn–Mn pairs at 5.76 Å and in all at 8.04 Å. The spins form alternating (001) layers, 4.8 Å apart.", "This is the lowest state found from four collinear starts. The list's distances and energies, per Mn, are from rougher runs with fewer k-points, on the structure relaxed from parallel spins. With the full k-points, and relaxed only where that promised a gain, this state lies 0.7 meV per Mn below parallel spins. Relaxing this order promised next to no gain, so its structure is the one to which the parallel start relaxed."]}}